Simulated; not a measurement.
{"material": "W(110) on WO₃(010) (monoclinic tungsten trioxide structure)", "family": "metal films on ceramics with which they would react", "design": {"metal": "W(110)", "substrate": "WO3(010)"}, "interface": "W(110) on WO₃(010) (monoclinic tungsten trioxide structure)", "metal_structure": "bcc", "model": "A clean film on a clean face, at 0 K. It is strained to a common cell with at least six of its atoms to a layer, and never to a smaller one or a multiple of that, even where the two lattices match, so it usually meets the face at many different sites. The work of adhesion is the work to part them, or twice the metal's surface energy if that is less. The contact angle follows from it by the Young–Dupré equation.", "method": "r²SCAN+rVV10 with PAW at 450 eV, in the DFT code. The learned potential PET-MAD searched for the face's reconstruction and the film's placing, and DFT relaxed the lowest that it found, with the ceramic's lower half held and the film's outer layers rigid. There is no dipole correction. Each material's crystal and surface energy, and an insulator's band edges, were calculated once beforehand, and aren't among this design's timed runs.", "check_against_measurements": {"summary": "This method failed its check. On 45 pairs that would react, changes in the work of adhesion were 1.3 J/m² from those of liquid drops, mostly read at second hand, where 0.45 was allowed and predicting none gives 0.94. Under half of the large changes had the right sign. The drops' works were divided by 0.78, for temperature. A real drop lies on the products of its reaction, while this film lies on the unreacted crystal. The angle was not scored, and the height and any barrier are unchecked.", "properties": {}}, "warnings": ["A barrier below about 1 eV may be no barrier at all, since r²SCAN's Fermi level stops near its own conduction edge, which lies up to 0.8 eV below HSE06's.", "There is no Hubbard U, and no spin unless the metal is a magnet, so electrons that pass to the oxide's cations are poorly described."], "caution": "Some of these results are doubtful; see the notes after them.", "work_of_adhesion_J_per_m2": 1.91, "work_to_part_J_per_m2": 1.91, "work_to_part_before_sides_relax_J_per_m2": 4.96, "work_to_part_by_PET_MAD_J_per_m2": 1.34, "given_back_as_sides_relax_J_per_m2": {"film": 0.25, "ceramic": 2.8}, "contact_angle_degrees": 121, "metal_surface_energy_J_per_m2": 3.91, "ceramic_surface_energy_mean_of_both_faces_J_per_m2": 0.78, "first_layer_above_highest_ceramic_atom_angstrom": 1.09, "first_layer_to_nearest_ceramic_atom": {"W–O": {"least_angstrom": 2.03, "mean_angstrom": 2.28, "film_atoms": 15, "film_atoms_near_the_least": 13, "near_means_within_angstrom": 0.35}, "W–W": {"least_angstrom": 3.14, "mean_angstrom": 3.41, "film_atoms": 15, "film_atoms_near_the_least": 10, "near_means_within_angstrom": 0.35}}, "in_the_top_angstrom_of_a_cell_of_the_bare_face": "2 O", "area_angstrom2": 110.9, "film_principal_strains": [0.0652, -0.0182], "angle_as_laid_between_film_shortest_in_plane_bond_and_face_shortest_repeat_degrees": 0.0, "k_mesh": [4, 2, 1], "electron_barrier_with_HSE06_edges_eV": -0.1, "ceramic_HSE06_gap_on_its_mesh_eV": 3.1, "barrier_range_over_the_middle_atoms_eV": 1.38, "barrier_definition": "The bulk's HSE06 conduction edge, lined up on the electrostatic potential at the slab's middle atoms, less the slab's r²SCAN+rVV10 Fermi level. The range is the span of those atoms' line-ups. That span is between single sites of a thin, relaxed slab, and isn't the mean's error. In 173 test designs the innermost atoms alone moved the mean by at most about 0.25 eV.", "bulk_HSE06_and_r2SCAN_edges_seconds_on_16_CPUs": 1172, "crystals": ["WO₃ is indexed in P21/c, with a = 7.277 Å, b = 7.432 Å, c = 10.402 Å, β = 132.9°, as DFT relaxed it. It started from the Crystallography Open Database's entry 2106382, which PET-MAD relaxed first."], "structure_relaxed_by_PET_MAD": {"cell_angstrom": [[-5.446, -5.329, 0.0], [9.911, -10.657, 0.0], [0.0, 0.0, 34.272]], "elements": ["O", "O", "O", "O", "O", "O", "O", "O", "O", "O", "W", "W", "O", "O", "W", "W", "W", "W", "O", "O", "W", "W", "O", "O", "O", "O", "O", "O", "O", "O", "O", "O", "O", "O", "O", "O", "O", "O", "O", "O", "O", "O", "W", "W", "O", "O", "W", "W", "W", "W", "O", "O", "W", "W", "O", "O", "O", "O", "O", "O", "O", "O", "O", "O", "O", "O", "O", "O", "O", "O", "O", "O", "O", "O", "W", "W", "O", "O", "W", "W", "W", "W", "O", "O", "W", "W", "O", "O", "O", "O", "O", "O", "O", "O", "O", "O", "O", "O", "O", "O", "O", "O", "O", "O", "O", "O", "W", "W", "O", "O", "W", "W", "W", "W", "O", "O", "W", "W", "O", "O", "O", "O", "O", "O", "O", "O", "O", "O", "W", "W", "W", "W", "W", "W", "W", "W", "W", "W", "W", "W", "W", "W", "W", "W", "W", "W", "W", "W", "W", "W", "W", "W", "W", "W", "W", "W", "W", "W", "W", "W", "W", "W", "W", "W", "W", "W", "W", "W", "W", "W", "W", "W", "W", "W", "W", "W", "W", "W", "W", "W", "W", "W", "W", "W", "W", "W", "W", "W"], "positions_angstrom": [[-2.93, -5.062, 5.506], [2.025, -10.39, 5.506], [0.324, -2.541, 5.5], [5.279, -7.87, 5.5], [-1.656, -9.302, 7.449], [3.299, -14.63, 7.449], [3.583, -6.534, 7.168], [8.539, -11.863, 7.168], [-1.437, -6.628, 7.172], [3.518, -11.956, 7.172], [2.368, -5.403, 7.977], [7.323, -10.732, 7.977], [-1.313, -3.875, 7.33], [3.642, -9.204, 7.33], [-0.505, -8.024, 7.947], [4.45, -13.353, 7.947], [0.13, -2.454, 7.171], [5.086, -7.783, 7.171], [1.016, -6.576, 7.955], [5.971, -11.905, 7.955], [-2.652, -5.098, 7.167], [2.304, -10.426, 7.167], [1.28, -3.933, 7.634], [6.235, -9.262, 7.634], [5.923, -14.452, 7.674], [0.967, -9.123, 7.674], [-4.087, -6.492, 7.599], [0.868, -11.821, 7.599], [-0.814, -7.94, 9.642], [4.141, -13.269, 9.642], [2.804, -5.347, 9.65], [7.759, -10.675, 9.65], [-2.395, -5.304, 9.49], [2.561, -10.633, 9.49], [-0.299, -2.441, 9.48], [4.656, -7.77, 9.48], [0.852, -6.483, 11.272], [5.807, -11.812, 11.272], [1.321, -3.785, 11.218], [6.276, -9.114, 11.218], [5.989, -14.453, 11.185], [1.033, -9.124, 11.185], [2.196, -5.394, 11.748], [7.151, -10.723, 11.748], [-4.259, -6.399, 11.279], [0.696, -11.728, 11.279], [-0.436, -8.072, 11.793], [4.52, -13.401, 11.793], [0.03, -2.43, 11.188], [4.986, -7.758, 11.188], [-1.587, -9.434, 11.836], [3.368, -14.763, 11.836], [-2.613, -5.136, 11.204], [2.342, -10.465, 11.204], [3.507, -6.754, 11.801], [-1.448, -1.425, 11.801], [-1.736, -6.699, 11.801], [3.22, -12.028, 11.801], [-1.267, -4.022, 11.624], [3.688, -9.351, 11.624], [0.067, -7.936, 13.429], [5.022, -13.264, 13.429], [1.959, -5.219, 13.436], [6.914, -10.547, 13.436], [-3.242, -5.219, 13.567], [1.714, -10.547, 13.567], [0.312, -2.607, 13.574], [5.268, -7.936, 13.574], [-1.549, -9.354, 15.123], [3.427, -14.668, 15.115], [3.467, -6.708, 15.094], [8.423, -12.039, 15.106], [-1.695, -6.724, 15.092], [3.268, -12.063, 15.108], [2.53, -5.143, 15.47], [7.498, -10.45, 15.41], [-1.354, -4.085, 15.274], [3.603, -9.411, 15.217], [-0.213, -7.796, 15.404], [4.75, -13.108, 15.505], [-0.176, -2.721, 15.224], [4.772, -8.048, 15.222], [0.928, -6.435, 15.569], [5.903, -11.751, 15.594], [-2.997, -5.376, 15.262], [1.974, -10.708, 15.258], [1.26, -3.808, 15.818], [6.224, -9.14, 15.796], [6.019, -14.46, 15.792], [1.055, -9.13, 15.781], [-4.335, -6.499, 15.742], [0.639, -11.822, 15.759], [-0.74, -7.848, 17.224], [4.324, -13.157, 17.313], [2.808, -5.364, 17.279], [7.846, -10.624, 17.242], [-2.417, -5.474, 17.529], [2.746, -10.751, 17.444], [-0.633, -2.479, 17.54], [4.288, -7.842, 17.456], [1.034, -6.664, 18.799], [6.01, -11.79, 18.815], [1.21, -3.894, 18.91], [6.177, -9.179, 18.886], [-3.883, -3.847, 19.04], [0.994, -9.274, 18.898], [2.359, -5.333, 19.109], [7.446, -10.538, 19.035], [-4.222, -6.557, 19.286], [0.794, -11.889, 18.993], [-0.35, -8.017, 18.986], [4.742, -13.186, 19.147], [-0.069, -2.567, 19.191], [4.892, -7.862, 19.101], [-1.639, -9.347, 19.291], [3.395, -14.616, 19.361], [-2.72, -5.317, 19.245], [2.219, -10.65, 19.108], [3.741, -6.544, 20.03], [-1.408, -1.29, 20.049], [-1.608, -6.8, 19.936], [3.281, -12.009, 20.032], [-1.23, -4.129, 19.885], [3.558, -9.267, 19.874], [0.121, -8.096, 21.017], [5.62, -12.876, 21.017], [1.39, -5.472, 20.947], [6.894, -10.309, 21.016], [3.972, -20.602, 21.918], [5.169, -18.346, 22.303], [0.804, -21.306, 22.282], [5.969, -23.078, 22.219], [7.056, -20.389, 22.223], [2.785, -23.338, 22.008], [7.961, -25.204, 21.943], [9.044, -22.703, 22.007], [4.918, -25.702, 22.209], [9.899, -27.211, 22.232], [10.988, -24.664, 22.212], [6.864, -27.654, 22.032], [1.915, -18.934, 22.105], [13.077, -26.975, 22.074], [8.801, -29.928, 22.235], [2.46, -21.09, 24.294], [3.538, -18.589, 24.32], [4.694, -16.104, 24.38], [4.41, -23.186, 24.278], [5.567, -20.714, 24.333], [6.73, -18.223, 24.375], [6.399, -25.382, 24.319], [7.556, -22.868, 24.302], [8.712, -20.361, 24.314], [8.327, -27.451, 24.323], [9.483, -24.934, 24.323], [10.666, -22.5, 24.357], [10.334, -29.6, 24.329], [11.477, -27.11, 24.3], [12.62, -24.627, 24.335], [3.976, -20.894, 26.537], [5.131, -18.407, 26.537], [0.84, -21.249, 26.537], [5.959, -23.026, 26.537], [7.113, -20.539, 26.537], [2.822, -23.381, 26.537], [7.941, -25.157, 26.537], [9.096, -22.67, 26.537], [4.804, -25.512, 26.537], [9.923, -27.288, 26.537], [11.078, -24.802, 26.537], [6.786, -27.644, 26.537], [1.994, -18.763, 26.537], [13.06, -26.933, 26.537], [8.768, -29.775, 26.537], [2.408, -21.072, 28.772], [3.563, -18.585, 28.772], [4.717, -16.098, 28.772], [4.39, -23.203, 28.772], [5.545, -20.716, 28.772], [6.7, -18.23, 28.772], [6.372, -25.335, 28.772], [7.527, -22.848, 28.772], [8.682, -20.361, 28.772], [8.354, -27.466, 28.772], [9.509, -24.979, 28.772], [10.664, -22.493, 28.772], [10.337, -29.598, 28.772], [11.491, -27.111, 28.772], [12.646, -24.624, 28.772]]}, "structure_relaxed_by_DFT": {"cell_angstrom": [[-5.446, -5.329, 0.0], [9.911, -10.657, 0.0], [0.0, 0.0, 34.272]], "elements": ["O", "O", "O", "O", "O", "O", "O", "O", "O", "O", "W", "W", "O", "O", "W", "W", "W", "W", "O", "O", "W", "W", "O", "O", "O", "O", "O", "O", "O", "O", "O", "O", "O", "O", "O", "O", "O", "O", "O", "O", "O", "O", "W", "W", "O", "O", "W", "W", "W", "W", "O", "O", "W", "W", "O", "O", "O", "O", "O", "O", "O", "O", "O", "O", "O", "O", "O", "O", "O", "O", "O", "O", "O", "O", "W", "W", "O", "O", "W", "W", "W", "W", "O", "O", "W", "W", "O", "O", "O", "O", "O", "O", "O", "O", "O", "O", "O", "O", "O", "O", "O", "O", "O", "O", "O", "O", "W", "W", "O", "O", "W", "W", "W", "W", "O", "O", "W", "W", "O", "O", "O", "O", "O", "O", "O", "O", "O", "O", "W", "W", "W", "W", "W", "W", "W", "W", "W", "W", "W", "W", "W", "W", "W", "W", "W", "W", "W", "W", "W", "W", "W", "W", "W", "W", "W", "W", "W", "W", "W", "W", "W", "W", "W", "W", "W", "W", "W", "W", "W", "W", "W", "W", "W", "W", "W", "W", "W", "W", "W", "W", "W", "W", "W", "W", "W", "W", "W", "W"], "positions_angstrom": [[-2.93, -5.062, 5.506], [2.025, -10.39, 5.506], [0.324, -2.541, 5.5], [5.279, -7.87, 5.5], [-1.656, -9.302, 7.449], [3.299, -14.63, 7.449], [3.583, -6.534, 7.168], [8.539, -11.863, 7.168], [-1.437, -6.628, 7.172], [3.518, -11.956, 7.172], [2.368, -5.403, 7.977], [7.323, -10.732, 7.977], [-1.313, -3.875, 7.33], [3.642, -9.204, 7.33], [-0.505, -8.024, 7.947], [4.45, -13.353, 7.947], [0.13, -2.454, 7.171], [5.086, -7.783, 7.171], [1.016, -6.576, 7.955], [5.971, -11.905, 7.955], [-2.652, -5.098, 7.167], [2.304, -10.426, 7.167], [1.28, -3.933, 7.634], [6.235, -9.262, 7.634], [5.923, -14.452, 7.674], [0.967, -9.123, 7.674], [-4.087, -6.492, 7.599], [0.868, -11.821, 7.599], [-0.814, -7.94, 9.642], [4.141, -13.269, 9.642], [2.804, -5.347, 9.65], [7.759, -10.675, 9.65], [-2.395, -5.304, 9.49], [2.561, -10.633, 9.49], [-0.299, -2.441, 9.48], [4.656, -7.77, 9.48], [0.852, -6.483, 11.272], [5.807, -11.812, 11.272], [1.321, -3.785, 11.218], [6.276, -9.114, 11.218], [5.989, -14.453, 11.185], [1.033, -9.124, 11.185], [2.196, -5.394, 11.748], [7.151, -10.723, 11.748], [-4.259, -6.399, 11.279], [0.696, -11.728, 11.279], [-0.436, -8.072, 11.793], [4.52, -13.401, 11.793], [0.03, -2.43, 11.188], [4.986, -7.758, 11.188], [-1.587, -9.434, 11.836], [3.368, -14.763, 11.836], [-2.613, -5.136, 11.204], [2.342, -10.465, 11.204], [3.507, -6.754, 11.801], [-1.448, -1.425, 11.801], [-1.736, -6.699, 11.801], [3.22, -12.028, 11.801], [-1.267, -4.022, 11.624], [3.688, -9.351, 11.624], [0.067, -7.936, 13.429], [5.022, -13.264, 13.429], [1.959, -5.219, 13.436], [6.914, -10.547, 13.436], [-3.242, -5.219, 13.567], [1.714, -10.547, 13.567], [0.312, -2.607, 13.574], [5.268, -7.936, 13.574], [-1.576, -9.363, 15.162], [3.398, -14.65, 15.148], [3.486, -6.713, 15.086], [8.447, -12.025, 15.114], [-1.696, -6.716, 15.091], [3.262, -12.043, 15.082], [2.478, -5.211, 15.468], [7.464, -10.496, 15.424], [-1.371, -4.065, 15.267], [3.592, -9.4, 15.218], [-0.279, -7.848, 15.423], [4.702, -13.133, 15.48], [-0.137, -2.713, 15.235], [4.808, -8.045, 15.227], [0.927, -6.472, 15.611], [5.907, -11.766, 15.621], [-2.982, -5.342, 15.263], [1.979, -10.678, 15.256], [1.251, -3.836, 15.832], [6.216, -9.156, 15.833], [5.979, -14.46, 15.799], [1.024, -9.143, 15.818], [-4.319, -6.507, 15.748], [0.646, -11.834, 15.756], [-0.816, -7.865, 17.249], [4.249, -13.124, 17.308], [2.823, -5.401, 17.295], [7.882, -10.632, 17.264], [-2.41, -5.405, 17.512], [2.735, -10.71, 17.42], [-0.617, -2.528, 17.53], [4.275, -7.866, 17.444], [1.007, -6.705, 18.766], [5.984, -11.731, 18.771], [1.142, -3.949, 18.896], [6.194, -9.138, 18.924], [-3.901, -3.805, 18.959], [0.943, -9.294, 18.951], [2.292, -5.364, 19.07], [7.438, -10.496, 19.027], [-4.234, -6.563, 19.259], [0.78, -11.882, 18.979], [-0.405, -8.043, 19.003], [4.75, -13.15, 19.083], [-0.111, -2.565, 19.205], [4.854, -7.849, 19.086], [-1.725, -9.343, 19.356], [3.417, -14.592, 19.407], [-2.768, -5.32, 19.226], [2.216, -10.646, 19.078], [3.717, -6.553, 19.985], [-1.446, -1.289, 19.986], [-1.595, -6.742, 19.889], [3.298, -11.977, 19.972], [-1.332, -4.067, 19.963], [3.543, -9.265, 19.842], [0.09, -8.039, 21.02], [5.655, -12.898, 20.963], [1.368, -5.486, 20.936], [6.926, -10.351, 21.022], [3.995, -20.654, 21.948], [5.187, -18.353, 22.237], [0.837, -21.294, 22.242], [6.025, -23.108, 22.176], [7.09, -20.445, 22.194], [2.767, -23.313, 22.021], [7.972, -25.196, 21.961], [9.051, -22.674, 22.056], [4.889, -25.653, 22.182], [9.894, -27.226, 22.174], [11.042, -24.701, 22.184], [6.864, -27.682, 22.078], [1.99, -18.934, 22.005], [13.156, -27.006, 22.046], [8.807, -29.882, 22.198], [2.461, -21.072, 24.256], [3.574, -18.594, 24.263], [4.714, -16.111, 24.327], [4.423, -23.169, 24.226], [5.593, -20.706, 24.276], [6.754, -18.213, 24.316], [6.409, -25.376, 24.256], [7.576, -22.863, 24.267], [8.728, -20.342, 24.27], [8.357, -27.47, 24.272], [9.52, -24.956, 24.258], [10.69, -22.505, 24.305], [10.354, -29.616, 24.269], [11.51, -27.15, 24.234], [12.651, -24.662, 24.286], [4.001, -20.899, 26.478], [5.156, -18.413, 26.478], [0.865, -21.255, 26.478], [5.984, -23.031, 26.478], [7.138, -20.544, 26.478], [2.847, -23.386, 26.478], [7.966, -25.162, 26.478], [9.12, -22.676, 26.478], [4.829, -25.518, 26.478], [9.948, -27.294, 26.478], [11.103, -24.807, 26.478], [6.811, -27.649, 26.478], [2.019, -18.768, 26.478], [13.085, -26.938, 26.478], [8.793, -29.78, 26.478], [2.433, -21.077, 28.713], [3.588, -18.59, 28.713], [4.742, -16.104, 28.713], [4.415, -23.208, 28.713], [5.57, -20.722, 28.713], [6.724, -18.235, 28.713], [6.397, -25.34, 28.713], [7.552, -22.853, 28.713], [8.707, -20.367, 28.713], [8.379, -27.471, 28.713], [9.534, -24.985, 28.713], [10.689, -22.498, 28.713], [10.362, -29.603, 28.713], [11.516, -27.116, 28.713], [12.671, -24.63, 28.713]]}, "notes_on_the_results": {"known_limit": "The size of a negative barrier is unsure. Such a value says only that this method finds no barrier, with r²SCAN+rVV10's Fermi level above even HSE06's bulk conduction edge. Electrons can then enter the ceramic and bend its bands over 1 to 3 nm, so the value depends on the depth at which it's read, which here is the middle of a thin slab. On TiO₂ and titanates, and less so on NaTaO₃ and WO₃, a negative value may come more from the line-up than from bending, as it depends on which atoms place the edge. Which atoms place the edge correctly wasn't established.", "warnings": ["The ceramic itself would cleave for less than the work of adhesion, at 1.57 J/m².", "By PET-MAD's energies of known phases, these two would react, by 0.04 eV an atom. This is their contact before any new phase has grown."]}, "run_times": ["search of a film's placings with PET-MAD (188 atoms): 329 s on 16 vCPUs (Intel Xeon).", "r²SCAN+rVV10 relaxation of a slab, 6 runs (60 to 188 atoms): 51 to 3,693 s each on 16 vCPUs (AMD EPYC, Intel Xeon).", "r²SCAN+rVV10 levels of a slab (188 atoms): 206 s on 16 vCPUs (AMD EPYC)."]}